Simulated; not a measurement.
{"series": "Core levels after a step on several surfaces: first SiMe₃(NMe₂) binds at X–H and loses NMe₂ as HNMe₂; and in this step Al₂Me₆ displaces the grafted silyl group, which leaves with Me", "what_changes": "the surface", "about": "These values are gathered from the members' own records, and the series may have further members that aren't given here. A pair of members is compared in the methods that have both. The methods disagree on it if two put it in opposite orders, each by more than any stated margin, and it's otherwise too close to tell if one is within that margin. Signs are counted likewise. A percentage is null where the mean size is within the margin. Agreement between methods doesn't show that they're right.", "quantities": [{"quantity": "Al 2p3/2 binding energy from the clean face's vacuum level, in eV", "methods_and_checks": ["Plane-wave PAW DFT in VASP 6.6.1, as the difference of total energies with and without a core hole, corrected on a surface for the hole's periodic images. Each functional takes the same structure, which r²SCAN+rVV10 in our DFT code relaxed, mostly from a learned potential's proposal. Each element's binding energies are tied to one measured line, so the functionals' agreement on their size shows little, and it's their changes between members that test them. The runs have a frozen core, and on our test molecules r²SCAN's 2p shifts of Al, Si, P and S were on average 6 to 7% larger than all-electron PySCF's, by up to 0.6 eV, and some metals' were off by as large a share or more. A small shift whose initial- and final-state parts nearly cancel can be off by a larger one. A member with unlike atoms of an element gives the sort that its note names. Unless the quantity names an element, that atom can be of another element from one member to the next, as the one that binds comes first. Outside metals each face has its own zero, its vacuum level, so a change of binding energy between faces includes that of their potentials, and spectra wouldn't show it as it stands. Members can differ in their site and coverage, and their own records have the known errors."], "members": [{"member": "hydroxylated α-Al₂O₃(0001), with 15.3 bridging OH per nm²", "note": "2p3/2 of Al in C2H6Al, bonded to 2 C, and to 2 O of the surface; its own record has a doubt; its sort is unchecked against measurements", "r²SCAN": 77.4, "HSE06": 77.31, "PBEsol": 77.27}, {"member": "α-cristobalite SiO₂(101) with 4.9 single silanols per nm²", "note": "2p3/2 of Al in C5H15Al2, bonded to 3 C, and to O of the surface; its sort is unchecked against measurements", "r²SCAN": 79.17, "HSE06": 79.11, "PBEsol": 79.03}], "agreement": {"margin": 0.1, "all methods": {"on_each_member's_sign": {"agree": 2, "disagree": 0}, "on_each_pair's_order": {"agree": 1, "disagree": 0}}, "HSE06 against r²SCAN": {"on_each_member's_sign": {"agree": 2, "disagree": 0}, "on_each_pair's_order": {"agree": 1, "disagree": 0}, "mean_difference": -0.075, "mean_absolute_difference_as_percent_of_the_mean_size": 0.1, "mean_absolute_difference_in_changes_between_members_as_percent_of_their_mean_size": 1.7}, "PBEsol against r²SCAN": {"on_each_member's_sign": {"agree": 2, "disagree": 0}, "on_each_pair's_order": {"agree": 1, "disagree": 0}, "mean_difference": -0.135, "mean_absolute_difference_as_percent_of_the_mean_size": 0.2, "mean_absolute_difference_in_changes_between_members_as_percent_of_their_mean_size": 0.6}}}, {"quantity": "C 1s binding energy from the clean face's vacuum level, in eV", "methods_and_checks": ["Plane-wave PAW DFT in VASP 6.6.1, as the difference of total energies with and without a core hole, corrected on a surface for the hole's periodic images. Each functional takes the same structure, which r²SCAN+rVV10 in our DFT code relaxed, mostly from a learned potential's proposal. Each element's binding energies are tied to one measured line, so the functionals' agreement on their size shows little, and it's their changes between members that test them. The runs have a frozen core, and on our test molecules r²SCAN's 2p shifts of Al, Si, P and S were on average 6 to 7% larger than all-electron PySCF's, by up to 0.6 eV, and some metals' were off by as large a share or more. A small shift whose initial- and final-state parts nearly cancel can be off by a larger one. A member with unlike atoms of an element gives the sort that its note names. Unless the quantity names an element, that atom can be of another element from one member to the next, as the one that binds comes first. Outside metals each face has its own zero, its vacuum level, so a change of binding energy between faces includes that of their potentials, and spectra wouldn't show it as it stands. Members can differ in their site and coverage, and their own records have the known errors."], "members": [{"member": "hydroxylated α-Al₂O₃(0001), with 15.3 bridging OH per nm²", "note": "1s of C in C2H6Al, bonded to 3 H and Al; the mean of 1 at 287.70 and 1 at 288.06 in r²SCAN; its own record has a doubt; its sort is unchecked against measurements", "r²SCAN": 287.88, "HSE06": 287.89, "PBEsol": 287.95}, {"member": "α-cristobalite SiO₂(101) with 4.9 single silanols per nm²", "note": "1s of C in C5H15Al2, bonded to 3 H and Al; its sort is unchecked against measurements", "r²SCAN": 289.07, "HSE06": 289.1, "PBEsol": 289.14}], "agreement": {"margin": 0.1, "all methods": {"on_each_member's_sign": {"agree": 2, "disagree": 0}, "on_each_pair's_order": {"agree": 1, "disagree": 0}}, "HSE06 against r²SCAN": {"on_each_member's_sign": {"agree": 2, "disagree": 0}, "on_each_pair's_order": {"agree": 1, "disagree": 0}, "mean_difference": 0.02, "mean_absolute_difference_as_percent_of_the_mean_size": 0.0, "mean_absolute_difference_in_changes_between_members_as_percent_of_their_mean_size": 1.7}, "PBEsol against r²SCAN": {"on_each_member's_sign": {"agree": 2, "disagree": 0}, "on_each_pair's_order": {"agree": 1, "disagree": 0}, "mean_difference": 0.07, "mean_absolute_difference_as_percent_of_the_mean_size": 0.0, "mean_absolute_difference_in_changes_between_members_as_percent_of_their_mean_size": 0.0}}}, {"quantity": "shift from the substrate's own line, of a surface atom that the species has changed, in eV", "methods_and_checks": ["Plane-wave PAW DFT in VASP 6.6.1, as the difference of total energies with and without a core hole, corrected on a surface for the hole's periodic images. Each functional takes the same structure, which r²SCAN+rVV10 in our DFT code relaxed, mostly from a learned potential's proposal. Each element's binding energies are tied to one measured line, so the functionals' agreement on their size shows little, and it's their changes between members that test them. The runs have a frozen core, and on our test molecules r²SCAN's 2p shifts of Al, Si, P and S were on average 6 to 7% larger than all-electron PySCF's, by up to 0.6 eV, and some metals' were off by as large a share or more. A small shift whose initial- and final-state parts nearly cancel can be off by a larger one. A member with unlike atoms of an element gives the sort that its note names. Unless the quantity names an element, that atom can be of another element from one member to the next, as the one that binds comes first. Outside metals each face has its own zero, its vacuum level, so a change of binding energy between faces includes that of their potentials, and spectra wouldn't show it as it stands. Members can differ in their site and coverage, and their own records have the known errors."], "members": [{"member": "hydroxylated α-Al₂O₃(0001), with 15.3 bridging OH per nm²", "note": "1s of surface O bonded to 2 Al, and to Al of the species; its own record has a doubt; its sort is unchecked against measurements", "r²SCAN": -0.13, "HSE06": -0.13, "PBEsol": -0.14}, {"member": "α-cristobalite SiO₂(101) with 4.9 single silanols per nm²", "note": "1s of surface O bonded to Si, and to 2 Al of the species; its sort is unchecked against measurements", "r²SCAN": 0.04, "HSE06": 0.01, "PBEsol": 0.04}], "agreement": {"margin": 0.1, "all methods": {"on_each_member's_sign": {"agree": 1, "disagree": 0, "too_close_to_tell": 1}, "on_each_pair's_order": {"agree": 1, "disagree": 0}}, "HSE06 against r²SCAN": {"on_each_member's_sign": {"agree": 1, "disagree": 0, "too_close_to_tell": 1}, "on_each_pair's_order": {"agree": 1, "disagree": 0}, "mean_difference": -0.015, "mean_absolute_difference_as_percent_of_the_mean_size": null, "mean_absolute_difference_in_changes_between_members_as_percent_of_their_mean_size": 17.6}, "PBEsol against r²SCAN": {"on_each_member's_sign": {"agree": 1, "disagree": 0, "too_close_to_tell": 1}, "on_each_pair's_order": {"agree": 1, "disagree": 0}, "mean_difference": -0.005, "mean_absolute_difference_as_percent_of_the_mean_size": null, "mean_absolute_difference_in_changes_between_members_as_percent_of_their_mean_size": 5.9}}}]}